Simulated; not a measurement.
{"formula": "CoO", "space_group": "Fm-3m", "property": "magnetic order and moments", "units": {"net spin moment": "μB per formula unit", "spin moment of Co": "μB"}, "notes": ["An atom's calculated moment is the spin within a sphere whose radius is about 0.4 of its shortest bond. That isn't what is measured: in an ionic crystal it leaves out part of the ion's spin, a tenth in one test. So no difference from a measured moment is worked out.", "The measured volume is a single paper's, mostly at room temperature, and other papers' can differ from it by 1 or 2%.", "A ground state's magnetic order is among collinear orders.", "A ground state's net spin moment is of the spins alone.", "A ground state's spin moment of Co is of the spin within an atomic sphere.", "A hybrid's magnetic order is among a few collinear orders from r²SCAN's search.", "The starting structure is a measured one from the Crystallography Open Database, with 2 atoms in the primitive cell.", "The ground states with a U are in r²SCAN+U (U = 2.3 eV on Co) and PBE+U (U = 3.32 eV on Co).", "Each ground state has the lowest of a few collinear magnetic orders, which needn't be the real crystal's.", "A method without structure_from relaxed the crystal itself. Its time sums all of its runs on this crystal, with any search of magnetic orders. A method with structure_from starts from that ground state, whose runs its time leaves out, and so does one with relaxed_again_from, which then relaxes the crystal by its own method. Runs on elements and free atoms, which many crystals share, are mostly left out too. Machines differ, so like runs' times can differ severalfold. K-points are counted before symmetry."], "notes_on_several_methods": [{"methods": ["LDA", "AM05", "BLYP", "PBE", "PBEsol", "revPBE", "RPBE", "BEEF-vdW", "optB86b-vdW", "optB88-vdW", "PBE+D3", "rev-vdW-DF2", "revPBE+D3", "rVV10", "vdW-DF-cx", "vdW-DF3-opt2", "MS2"], "note": "The ground state's runs didn't search the filling of the open d or f shell, so a state of lower energy, perhaps with a gap, may have been missed."}], "caution": "Some of these results are doubtful; see the notes after them.", "calculated": {"the local density approximation": [{"method": "LDA", "program": "our DFT code", "qualified_as": {"net spin moment": "in its own antiferromagnetic order"}, "values": {"magnetic order": "antiferromagnetic", "net spin moment": 0.0, "spin moment of Co": 2.15}, "vCPU_hours": 2.4, "longest_run": "Our DFT code, LDA relaxation (4 atoms, 6,250 k-points, spin-polarised, 6 steps): 2.6 min on 16 vCPUs (Intel Xeon)"}], "GGAs": [{"method": "AM05", "program": "VASP 6.6.1", "qualified_as": {"net spin moment": "in its own antiferromagnetic order"}, "values": {"magnetic order": "antiferromagnetic", "net spin moment": 0.0, "spin moment of Co": 2.25}}, {"method": "BLYP", "program": "our DFT code", "qualified_as": {"net spin moment": "in its own antiferromagnetic order"}, "values": {"magnetic order": "antiferromagnetic", "net spin moment": 0.0, "spin moment of Co": 2.36}, "vCPU_hours": 1.6, "longest_run": "Our DFT code, BLYP relaxation (2 atoms, 17×17×17 k-mesh, spin-polarised, 8 steps): 3.2 min on 4 vCPUs (Intel Xeon)"}, {"method": "PBE", "program": "VASP 6.6.1", "qualified_as": {"net spin moment": "in its own antiferromagnetic order"}, "values": {"magnetic order": "antiferromagnetic", "net spin moment": 0.0, "spin moment of Co": 2.35}}, {"method": "PBE", "program": "our DFT code", "qualified_as": {"net spin moment": "in its own antiferromagnetic order"}, "values": {"magnetic order": "antiferromagnetic", "net spin moment": 0.0, "spin moment of Co": 2.34}, "vCPU_hours": 0.64, "longest_run": "Our DFT code, PBE relaxation (4 atoms, 864 k-points, spin-polarised, 12 steps): 67 s on 4 vCPUs (Intel Xeon)"}, {"method": "PBEsol", "program": "our DFT code", "qualified_as": {"net spin moment": "in its own antiferromagnetic order"}, "values": {"magnetic order": "antiferromagnetic", "net spin moment": 0.0, "spin moment of Co": 2.27}, "vCPU_hours": 0.59, "longest_run": "Our DFT code, PBEsol single point with band energies (4 atoms, 6,250 k-points, bands at 610 k-points, spin-polarised): 1.9 min on 4 vCPUs (Intel Xeon)"}, {"method": "PBEsol", "program": "VASP 6.6.1", "qualified_as": {"net spin moment": "in its own antiferromagnetic order"}, "values": {"magnetic order": "antiferromagnetic", "net spin moment": 0.0, "spin moment of Co": 2.27}}, {"method": "revPBE", "program": "our DFT code", "qualified_as": {"net spin moment": "in its own antiferromagnetic order"}, "values": {"magnetic order": "antiferromagnetic", "net spin moment": 0.0, "spin moment of Co": 2.38}, "vCPU_hours": 2.0, "longest_run": "Our DFT code, revPBE relaxation (4 atoms, 5,324 k-points, spin-polarised, 7 steps): 3.4 min on 16 vCPUs (Intel Xeon)"}, {"method": "RPBE", "program": "our DFT code", "qualified_as": {"net spin moment": "in its own antiferromagnetic order"}, "values": {"magnetic order": "antiferromagnetic", "net spin moment": 0.0, "spin moment of Co": 2.4}, "vCPU_hours": 3.3, "longest_run": "Our DFT code, RPBE relaxation (4 atoms, 5,324 k-points, spin-polarised, 6 steps): 4.7 min on 16 vCPUs (Intel Xeon)"}], "GGAs with dispersion forces": [{"method": "BEEF-vdW", "program": "VASP 6.6.1", "qualified_as": {"net spin moment": "in its own antiferromagnetic order"}, "values": {"magnetic order": "antiferromagnetic", "net spin moment": 0.0, "spin moment of Co": 2.42}}, {"method": "optB86b-vdW", "program": "VASP 6.6.1", "qualified_as": {"net spin moment": "in its own antiferromagnetic order"}, "values": {"magnetic order": "antiferromagnetic", "net spin moment": 0.0, "spin moment of Co": 2.31}}, {"method": "optB88-vdW", "program": "VASP 6.6.1", "qualified_as": {"net spin moment": "in its own antiferromagnetic order"}, "values": {"magnetic order": "antiferromagnetic", "net spin moment": 0.0, "spin moment of Co": 2.33}}, {"method": "PBE+D3", "program": "our DFT code", "qualified_as": {"net spin moment": "in its own antiferromagnetic order"}, "caution": "Some of these results are doubtful; see the notes after them.", "values": {"magnetic order": "antiferromagnetic", "net spin moment": 0.0, "spin moment of Co": 2.38}, "vCPU_hours": 1.7, "longest_run": "Our DFT code, PBE+D3 relaxation (4 atoms, 864 k-points, spin-polarised, 17 steps): 3.2 min on 4 vCPUs (Intel Xeon)"}, {"method": "rev-vdW-DF2", "program": "VASP 6.6.1", "qualified_as": {"net spin moment": "in its own antiferromagnetic order"}, "values": {"magnetic order": "antiferromagnetic", "net spin moment": 0.0, "spin moment of Co": 2.31}}, {"method": "rVV10", "program": "VASP 6.6.1", "qualified_as": {"net spin moment": "in its own antiferromagnetic order"}, "values": {"magnetic order": "antiferromagnetic", "net spin moment": 0.0, "spin moment of Co": 2.34}}, {"method": "vdW-DF-cx", "program": "VASP 6.6.1", "qualified_as": {"net spin moment": "in its own antiferromagnetic order"}, "values": {"magnetic order": "antiferromagnetic", "net spin moment": 0.0, "spin moment of Co": 2.29}}, {"method": "vdW-DF2", "program": "VASP 6.6.1", "qualified_as": {"magnetic order": "its energy against the other sort of order wasn't established", "net spin moment": "in its own antiferromagnetic order"}, "values": {"magnetic order": "antiferromagnetic", "net spin moment": 0.0, "spin moment of Co": 2.39}}, {"method": "vdW-DF3-opt2", "program": "VASP 6.6.1", "qualified_as": {"net spin moment": "in its own antiferromagnetic order"}, "values": {"magnetic order": "antiferromagnetic", "net spin moment": 0.0, "spin moment of Co": 2.3}}], "meta-GGAs": [{"method": "MS2", "program": "VASP 6.6.1", "qualified_as": {"net spin moment": "in its own antiferromagnetic order"}, "notes": ["In our tests on magnetic metals, MS2's runs in VASP on one structure settled in states up to 0.17 eV per atom apart."], "values": {"magnetic order": "antiferromagnetic", "net spin moment": 0.0, "spin moment of Co": 2.37}, "notes_on_the_results": {"notes": ["Its relaxed structure has space group I4/mmm."]}}, {"method": "revTPSS", "program": "VASP 6.6.1", "qualified_as": {"magnetic order": "its energy against the other sort of order wasn't established", "net spin moment": "in its own antiferromagnetic order"}, "values": {"magnetic order": "antiferromagnetic", "net spin moment": 0.0, "spin moment of Co": 2.42}}, {"method": "r²SCAN", "program": "our DFT code", "qualified_as": {"magnetic order": "its energy against the other sort of order wasn't established", "net spin moment": "in its own antiferromagnetic order"}, "values": {"magnetic order": "antiferromagnetic", "net spin moment": 0.0, "spin moment of Co": 2.51}, "vCPU_hours": 1.3, "longest_run": "Our DFT code, r²SCAN relaxation (2 atoms, 17×17×17 k-mesh, spin-polarised, 10 steps): 3.4 min on 4 vCPUs (Intel Xeon)"}, {"method": "r²SCAN", "program": "VASP 6.6.1", "qualified_as": {"magnetic order": "its energy against the other sort of order wasn't established", "net spin moment": "in its own antiferromagnetic order"}, "values": {"magnetic order": "antiferromagnetic", "net spin moment": 0.0, "spin moment of Co": 2.51}}, {"method": "r²SCAN", "program": "ABINIT 10.8.3", "qualified_as": {"magnetic order": "its energy against the other sort of order wasn't established", "net spin moment": "in its own antiferromagnetic order"}, "values": {"magnetic order": "antiferromagnetic", "net spin moment": 0.0, "spin moment of Co": 2.51}}, {"method": "r²SCAN+D3", "program": "our DFT code", "qualified_as": {"magnetic order": "its energy against the other sort of order wasn't established", "net spin moment": "in its own antiferromagnetic order"}, "caution": "Some of these results are doubtful; see the notes after them.", "values": {"magnetic order": "antiferromagnetic", "net spin moment": 0.0, "spin moment of Co": 2.52}, "vCPU_hours": 0.82, "longest_run": "Our DFT code, r²SCAN+D3 relaxation (2 atoms, 17×17×17 k-mesh, spin-polarised, 17 steps): 1.8 min on 4 vCPUs (Intel Xeon)"}, {"method": "r²SCAN+D4", "program": "our DFT code", "qualified_as": {"magnetic order": "its energy against the other sort of order wasn't established", "net spin moment": "in its own antiferromagnetic order"}, "values": {"magnetic order": "antiferromagnetic", "net spin moment": 0.0, "spin moment of Co": 2.5}, "vCPU_hours": 0.78, "longest_run": "Our DFT code, r²SCAN+D4 relaxation (2 atoms, 17×17×17 k-mesh, spin-polarised, 10 steps): 77 s on 4 vCPUs (Intel Xeon)"}, {"method": "r²SCAN+rVV10", "program": "our DFT code", "qualified_as": {"magnetic order": "its energy against the other sort of order wasn't established", "net spin moment": "in its own antiferromagnetic order"}, "values": {"magnetic order": "antiferromagnetic", "net spin moment": 0.0, "spin moment of Co": 2.5}, "vCPU_hours": 6.3, "longest_run": "Our DFT code, r²SCAN+rVV10 relaxation (4 atoms, 5,324 k-points, spin-polarised, 17 steps): 10 min on 16 vCPUs (Intel Xeon)"}], "functionals with a Hubbard U": [{"method": "PBE+U", "program": "our DFT code", "qualified_as": {"net spin moment": "in its own antiferromagnetic order"}, "values": {"magnetic order": "antiferromagnetic", "net spin moment": 0.0, "spin moment of Co": 2.55}, "vCPU_hours": 0.78, "longest_run": "Our DFT code, PBE+U relaxation (4 atoms, 256 k-points, spin-polarised, 13 steps): 3.3 min on 4 vCPUs (Intel Xeon)"}, {"method": "r²SCAN+U", "program": "our DFT code", "qualified_as": {"net spin moment": "in its own antiferromagnetic order"}, "values": {"magnetic order": "antiferromagnetic", "net spin moment": 0.0, "spin moment of Co": 2.59}, "vCPU_hours": 0.44, "longest_run": "Our DFT code, r²SCAN+U relaxation (4 atoms, 256 k-points, spin-polarised, 10 steps): 69 s on 4 vCPUs (Intel Xeon)"}], "hybrid functionals": [{"method": "B3LYP", "program": "our DFT code", "qualified_as": {"net spin moment": "in its own antiferromagnetic order"}, "values": {"magnetic order": "antiferromagnetic", "net spin moment": 0.0, "spin moment of Co": 2.58}, "vCPU_hours": 4.0, "longest_run": "Our DFT code, B3LYP relaxation (2 atoms, 8×8×8 k-mesh, spin-polarised, 8 steps): 3.7 min on 16 vCPUs (Intel Xeon)"}, {"method": "HSE06", "program": "our DFT code", "qualified_as": {"net spin moment": "in its own antiferromagnetic order"}, "values": {"magnetic order": "antiferromagnetic", "net spin moment": 0.0, "spin moment of Co": 2.61}, "vCPU_hours": 4.9, "longest_run": "Our DFT code, HSE06 relaxation (2 atoms, 8×8×8 k-mesh, spin-polarised, 6 steps): 8.0 min on 16 vCPUs (Intel Xeon)"}, {"method": "HSEsol", "program": "our DFT code", "qualified_as": {"net spin moment": "in its own antiferromagnetic order"}, "values": {"magnetic order": "antiferromagnetic", "net spin moment": 0.0, "spin moment of Co": 2.58}, "vCPU_hours": 3.3, "longest_run": "Our DFT code, r²SCAN relaxation (2 atoms, 17×17×17 k-mesh, spin-polarised, 10 steps): 3.4 min on 4 vCPUs (Intel Xeon)"}, {"method": "PBE0", "program": "our DFT code", "qualified_as": {"net spin moment": "in its own antiferromagnetic order"}, "values": {"magnetic order": "antiferromagnetic", "net spin moment": 0.0, "spin moment of Co": 2.61}, "vCPU_hours": 6.8, "longest_run": "Our DFT code, PBE0 relaxation (2 atoms, 8×8×8 k-mesh, spin-polarised, 6 steps): 11 min on 16 vCPUs (Intel Xeon)"}, {"method": "r²SCAN0", "program": "our DFT code", "qualified_as": {"net spin moment": "in its own antiferromagnetic order"}, "values": {"magnetic order": "antiferromagnetic", "net spin moment": 0.0, "spin moment of Co": 2.64}, "vCPU_hours": 4.7, "longest_run": "Our DFT code, r²SCAN0 relaxation (2 atoms, 8×8×8 k-mesh, spin-polarised, 6 steps): 6.0 min on 16 vCPUs (Intel Xeon)"}, {"method": "r²SCANh", "program": "our DFT code", "qualified_as": {"net spin moment": "in its own antiferromagnetic order"}, "values": {"magnetic order": "antiferromagnetic", "net spin moment": 0.0, "spin moment of Co": 2.58}, "vCPU_hours": 3.3, "longest_run": "Our DFT code, r²SCAN relaxation (2 atoms, 17×17×17 k-mesh, spin-polarised, 10 steps): 3.4 min on 4 vCPUs (Intel Xeon)"}]}, "without_a_value": [{"methods": ["LAK in VASP"], "why": "It gave no result. The electrons settled in another state when the bands were calculated."}, {"methods": ["SCAN in VASP"], "why": "Our set-up doesn't run it."}, {"methods": ["r²SCAN-L in VASP"], "why": "Our set-up doesn't run it."}, {"methods": ["OFR2 in VASP"], "why": "Our set-up doesn't run it."}], "notes_on_the_results": {"notes_on_several_methods": [{"methods": ["LDA", "AM05", "BLYP", "PBE", "PBEsol", "revPBE", "optB86b-vdW", "optB88-vdW", "PBE+D3", "rev-vdW-DF2", "revPBE+D3", "rVV10", "vdW-DF-cx", "vdW-DF3-opt2"], "note": "Its relaxed structure has space group R-3m."}, {"methods": ["PBE+D3", "revPBE+D3", "r²SCAN+D3", "HSE06+D3"], "note": "D3's coefficients change steeply with this crystal's size, which may have given it a false cell, energy, modulus or magnetic order."}]}}